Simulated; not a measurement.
{"formula": "Mo2Ni3Pt4", "space_group": "C2/m", "property": "plasma frequency and Fermi velocity", "method": {"name": "r²SCAN", "program": "The DFT code and BoltzTraP2 26.3.1", "known_error": "In our tests on 28 metals, its plasma frequencies missed the measured ones by 13% in the median and were mostly too high, most of all in the magnets Fe and FeSn, at 1.7 and 2.6 times the measured."}, "notes": ["BoltzTraP2 interpolated the bands from 1320 irreducible k-points. The sums over the Fermi surface are at 300 K, without spin–orbit coupling. The plasma frequency is Drude's, unscreened. All electrons are taken to have one mean free path λ, which isn't calculated. Correlations that make electrons heavier are left out."], "values": {"plasma_frequency_eV": 3.43, "rms_fermi_velocity_1e5_m_per_s": 3.22, "resistivity_times_mean_free_path_1e-16_ohm_m2": 15.3, "lowest_plasma_frequency_eV": 2.57, "highest_plasma_frequency_eV": 3.81, "resistivity_times_mean_free_path_along_best_axis_1e-16_ohm_m2": 12.6, "resistivity_times_mean_free_path_along_worst_axis_1e-16_ohm_m2": 24.3}, "structure": {"cell": {"a": 8.618, "b": 3.786, "c": 7.99, "beta": 109.41}, "sites": [["Mo", "4i", 0.3258, 0, 0.765], ["Ni", "2a", 0, 0, 0], ["Ni", "4i", 0.3272, 0, 0.445], ["Pt", "4i", 0.0103, 0, 0.3358], ["Pt", "4i", 0.3361, 0, 0.1102]], "relaxed_in": "r²SCAN", "starting_structure": "a calculated one from the Alexandria database"}, "ground_state": {"method": "r²SCAN", "program": "dft", "energy_above_hull_meV_per_atom": 14, "magnetic_order": "none"}, "notes_on_the_results": {"notes": ["The plasma frequency is 3.81 eV at 10° from c, 3.75 along b and 2.57 at 10° from the normal to the bc plane, with a root mean square of 3.43. On their own k-mesh, these sums have 0.59 states per eV and atom at the Fermi level.", "The resistivity times λ is 12.6 × 10⁻¹⁶ Ω m² at 13° from c, 13.2 along b and 24.3 at 13° from the normal to the bc plane, with a harmonic mean of 15.3."]}, "run_times": {"this_property": ["r²SCAN single point with band energies, 6 runs (9 atoms, 384 k-points): from 13 s (bands at 184 k-points) to 21 s (bands at 320 k-points) on 16 vCPUs (AMD EPYC), summing to 1.8 min.", "BoltzTraP2, band interpolation and Boltzmann transport, 3 runs (9 atoms, 7 bands): from 3 s (184 irreducible k-points) to 9 s (1,320 irreducible k-points) on 4 vCPUs (AMD EPYC), summing to 16 s.", "Together these used 29 vCPU-minutes."]}}